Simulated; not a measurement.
{"formula": "Ca2PtZn", "space_group": "P2_1/m", "property": "Bader charges", "method": {"name": "r²SCAN, with Bader's analysis of the density", "program": "our DFT code", "known_error": "In our tests on over 100 crystals, our DFT code's and VASP's mean charges of an element differed by 0.01 e in the median, and by about 0.3 e at most, in perchlorates, where our DFT code's match a calculation with all the electrons."}, "notes": ["A Bader charge is not an oxidation state: in a salt it's usually smaller, and in an alloy it also counts how the atoms share the space.", "Our own script averages the atoms' charges, and gives any maximum of the density on a bond between two like atoms of a non-metal or metalloid to those atoms.", "Electrons between the atoms, as in an electride, count as an atom's unless the density has a maximum there.", "The values leave out spin–orbit coupling."], "values": {"mean_charges_e": {"Ca": 1.35, "Pt": -2.03, "Zn": -0.67}, "mean_basin_volumes_Å3": {"Ca": 15.4, "Pt": 38.5, "Zn": 28.1}}, "structure": {"cell": {"a": 5.827, "b": 4.29, "c": 8.256, "beta": 109.31}, "sites": [["Ca", "2e", 0.1974, 0.25, 0.4224], ["Ca", "2e", 0.7296, 0.25, 0.9343], ["Pt", "2e", 0.1619, 0.25, 0.7806], ["Zn", "2e", 0.6462, 0.25, 0.2798]], "relaxed_in": "r²SCAN", "starting_structure": "a calculated one from the Open Quantum Materials Database"}, "ground_state": {"method": "r²SCAN", "program": "our DFT code", "energy_above_hull_meV_per_atom": 0, "magnetic_order": "none"}, "run_times": {"this_property": ["Our DFT code, r²SCAN single point with Bader charges (8 atoms, 480 k-points): 13 s on 16 vCPUs (AMD EPYC)."]}}